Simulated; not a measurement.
{"formula": "Al2VF9", "space_group": "P-3m1", "property": "Bader charges", "method": {"name": "r²SCAN+U (U = 1 eV on V), with Bader's analysis of the density", "program": "our DFT code", "known_error": "In our tests on over 100 crystals, our DFT code's and VASP's mean charges of an element differed by 0.01 e in the median, and by about 0.3 e at most, in perchlorates, where our DFT code's match a calculation with all the electrons."}, "notes": ["Sites are numbered by element in the order of the structure's list, and are given only where an element's atoms differ by 0.05 e or more.", "A Bader charge is not an oxidation state: in a salt it's usually smaller, and in an alloy it also counts how the atoms share the space.", "Our own script averages the atoms' charges, and gives any maximum of the density on a bond between two like atoms of a non-metal or metalloid to those atoms.", "The remaining notes are on the crystal's structure and ground state.", "In our tests on five chlorides and bromides, the gap in r²SCAN with a U was up to 1.5 eV too narrow. We have tested no fluoride, whose gap may be several eV too narrow.", "r²SCAN+U can choose the wrong magnetic order, or give one to a crystal that really has none."], "caution": "The crystal's structure or ground state is in some doubt; see the notes after the results.", "structure": {"cell": {"a": 5.207, "c": 6.418}, "sites": [["Al", "2d", "1/3", "2/3", 0.3427], ["V", "1a", 0, 0, 0], ["F", "3f", 0.5, 0, 0.5], ["F", "6i", 0.1723, 0.8277, 0.178]], "relaxed_in": "r²SCAN+U (U = 1 eV on V)", "starting_structure": "a calculated one, made by putting other elements into a structure from the Materials Project or the Crystallography Open Database and relaxing it with the learned potential PET-OMat"}, "values": {"mean_charges_e": {"Al": 2.66, "V": 2.2, "F": -0.84}, "charges_of_unlike_sites_e": {"F1": -0.89, "F2": -0.81}, "mean_basin_volumes_Å3": {"Al": 3.0, "V": 7.6, "F": 14.3}}, "ground_state": {"method": "r²SCAN+U", "program": "our DFT code", "energy_above_hull_meV_per_atom": 22, "magnetic_order": "ferromagnetic", "kind_of_order_is_decided_in_this_method": false}, "notes_on_the_results": {"notes": ["The basins leave out 5% of the cell, where the density is under 0.001 electrons per bohr³.", "The remaining notes are on the crystal's structure and ground state.", "The magnetic order is undecided, since the lowest states are too close to rank with confidence.", "The gap depends on the order: in r²SCAN+U and on the same k-points, another state, with opposed spins and no net moment, has a gap that is 0.10 eV wider."]}, "run_times": {"this_property": ["Our DFT code, r²SCAN+U single point with Bader charges (12 atoms, 256 k-points, spin-polarised): 16 s on 16 vCPUs (AMD EPYC)."]}}